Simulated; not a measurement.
{"formula": "Ca2Cu3Ga4Al", "space_group": "P-4m2", "property": "relaxed structure and formation energy", "method": {"name": "r²SCAN", "program": "dft", "known_error": "On alloys and other crystals with few anions or none in our tests, it missed measured formation enthalpies by 0.05 eV per atom and volumes by 1.5% on average. Its competing phases and elements may have used any of our builds. Put on one zero, their energies agreed within 0.13 meV per atom in nine of ten, but about one magnetic run in fifty ended in another state."}, "notes": ["A learned potential took the relaxation's first steps, and DFT finished it. No distortion of lower symmetry was looked for, except any that an order of spins or orbitals brings, so the crystal may be unstable against one.", "The hull is built from a list of measured and predicted phases of these elements, in the same method. Most of those were relaxed by a learned potential and then loosely by DFT, which in a few left the potential's cell as it was.", "In our tests the cohesive energies of 22 transition metals missed by 0.4 eV per atom on average, and a compound carries its elements' errors in proportion.", "The states at the Fermi level are averaged over about 0.1 eV.", "A label such as Cu1 counts that element's sites, in the structure's order.", "The formation energy is relative to fcc Ca, fcc Cu, α-Ga and fcc Al.", "Our list of phases has no other structure of this formula, so none was compared."], "structure": {"cell": {"a": 4.105, "c": 10.58}, "sites": [["Ca", "2g", 0, 0.5, 0.2553], ["Cu", "1a", 0, 0, 0], ["Cu", "2g", 0, 0.5, 0.6298], ["Ga", "1c", 0.5, 0.5, 0.5], ["Ga", "1d", 0, 0, 0.5], ["Ga", "2g", 0, 0.5, 0.8577], ["Al", "1b", 0.5, 0.5, 0]], "relaxed_in": "r²SCAN", "before_relaxation": {"source": "a calculated one from the Alexandria database", "space_group": "P-4m2", "cell": {"a": 4.117, "c": 10.84}, "sites": [["Ca", "2g", 0, 0.5, 0.2554], ["Cu", "1a", 0, 0, 0], ["Cu", "2g", 0, 0.5, 0.6326], ["Ga", "1c", 0.5, 0.5, 0.5], ["Ga", "1d", 0, 0, 0.5], ["Ga", "2g", 0, 0.5, 0.857], ["Al", "1b", 0.5, 0.5, 0]]}}, "values": {"formation_energy_eV_per_atom": -0.379, "energy_above_hull_meV_per_atom": 62, "cohesive_energy_eV_per_atom": 3.46, "band_gap_eV": 0.0, "states_at_fermi_level_per_eV_per_atom": 0.37, "unenhanced_sommerfeld_coefficient_mJ_per_K2_per_mol_of_atoms": 0.88, "density_g_per_cm3": 5.37, "volume_Å3_per_atom": 17.83, "magnetic_order": "none", "dimensions_of_bonding": 3, "is_polar": false, "nearest_neighbours_Å": {"Cu–Ga": 2.41, "Ga–Al": 2.55, "Ca–Ga": 3.14}, "neighbours": {"Ca": "8 Ga (4 at 3.14 and 4 at 3.30 Å), 6 Cu (4 at 3.15 and 2 at 3.39 Å) and 2 Al at 3.39 Å", "Cu1": "4 Ga at 2.55 Å, 4 Al at 2.90 Å and 4 Ca at 3.39 Å [distorted cuboctahedron]", "Cu2": "5 Ga (1 at 2.41 and 4 at 2.47 Å) and 4 Ca at 3.15 Å", "Ga1 and Ga2": "4 Cu at 2.47 Å, 4 Ga at 2.90 Å and 4 Ca at 3.30 Å [distorted cuboctahedron]", "Ga3": "3 Cu (1 at 2.41 and 2 at 2.55 Å), 2 Al at 2.55 Å and 4 Ca at 3.14 Å", "Al": "4 Ga at 2.55 Å, 4 Cu at 2.90 Å and 4 Ca at 3.39 Å [distorted cuboctahedron]"}, "shortest_distances_of_other_pairs_Å": {"Cu–Cu": 4.0}, "lowest_mixture_of_other_formulas": [{"formula": "CaGa2", "space_group": "P6_3/mmc", "share_of_atoms": 0.6, "formation_energy_eV_per_atom": -0.601, "structure_is_from": "the Materials Project"}, {"formula": "Cu3Al", "space_group": "Pmmn", "share_of_atoms": 0.4, "formation_energy_eV_per_atom": -0.199, "structure_is_from": "the Materials Project"}], "energy_above_that_mixture_meV_per_atom": 62}, "notes_on_the_results": {"notes": ["No lower state came from starting with parallel spins."]}, "run_times": {"relaxation_and_ground_state": ["The learned potential PET-MAD, first guess at the structure, which DFT may not use (10 atoms): 9 s on 4 vCPUs (AMD EPYC).", "r²SCAN single point, 5 runs (10 atoms): from 10 s (196 k-points, spin-polarised, light settings) to 13 s (486 k-points) on 4 vCPUs (AMD EPYC), summing to 59 s.", "r²SCAN relaxation, 2 runs (10 atoms, 5 steps): 11 s (256 k-points) and 21 s (486 k-points) on 16 vCPUs.", "r²SCAN single point with band energies (10 atoms, 256 k-points, bands at 126 k-points): 9 s on 16 vCPUs (AMD EPYC).", "Together these used 15 vCPU-minutes."]}}